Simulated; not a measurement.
{"formula": "Ba3VO5", "space_group": "I4/mcm", "property": "dielectric response", "method": {"name": "PBEsol+U (U = 2.4 eV on V) perturbation theory, at 0 K, in its magnetic order", "program": "dft", "known_error": "In our tests of PBEsol on magnetic insulators, nearly all with a U, the electronic permittivity was typically 17% above the measured one (17 crystals, whose mean errors ran from 5 to 40%), and the static one typically 15% off, mostly too high, and at worst by about 43% (19, many measured at room temperature)."}, "notes": ["The indices and the reflectance, at normal incidence, hold well below the gap and above the vibrations, and the polarisability is by Clausius and Mossotti's relation. A single permittivity is a mean over directions, and the single index and the reflectance follow from the mean electronic permittivity. The principal indices are listed lowest first, and the birefringence is their spread.", "Tensors have x along a and y in the plane of a and b, and a Born tensor is that of the atom at its site's listed position, with a row for each direction of the field. An element's sites are numbered in the structure's order.", "The listed frequencies are harmonic, at Γ and transverse, with each degenerate set given once, and a negative one is imaginary. Stability away from Γ wasn't calculated.", "The remaining notes are on the crystal's structure and ground state.", "r²SCAN+U can choose the wrong magnetic order, or give one to a crystal that really has none.", "A U can give moments to a compound with one d electron that really has none, as it does the metal SrVO₃, and VO₂, whose ions really pair."], "caution": "Some of these results are doubtful; see the notes after them.", "structure": {"cell": {"a": 7.27, "c": 11.89}, "sites": [["Ba", "4a", 0, 0, 0.25], ["Ba", "8h", 0.1796, 0.6796, 0], ["V", "4b", 0, 0.5, 0.25], ["O", "4c", 0, 0, 0], ["O", "16l", 0.1358, 0.6358, 0.344]], "relaxed_in": "r²SCAN+U (U = 1 eV on V)", "starting_structure": "a calculated one from the Materials Project"}, "values": {"static_permittivity": null, "electronic_permittivity": 4.48, "ionic_permittivity": null, "refractive_index": 2.12, "principal_refractive_indices": [2.113, 2.117, 2.117], "birefringence": 0.004, "reflectance_below_the_gap": 0.128, "electronic_polarisability_Å3_per_formula_unit": 19.5, "static_permittivity_tensor": null, "electronic_permittivity_tensor": [[4.48, 0, 0], [0, 4.48, 0], [0, 0, 4.47]], "born_charges_e": [{"site": "Ba1", "mean": 2.78, "tensor": [[2.84, 0, 0], [0, 2.84, 0], [0, 0, 2.65]]}, {"site": "Ba2", "mean": 2.85, "tensor": [[2.88, 0.05, 0], [0.05, 2.88, 0], [0, 0, 2.78]]}, {"site": "V", "mean": 3.48, "tensor": [[3.58, 0, 0], [0, 3.58, 0], [0, 0, 3.28]]}, {"site": "O1", "mean": -2.72, "tensor": [[-2.88, 0.38, 0], [-0.38, -2.88, 0], [0, 0, -2.41]]}, {"site": "O2", "mean": -2.31, "tensor": [[-2.33, -0.55, -0.72], [-0.55, -2.33, -0.72], [-0.7, -0.7, -2.27]]}], "infrared_active_frequencies_cm-1": [-79, 68, 105, 116, 125, 153, 168, 239, 258, 333, 349, 642, 736], "permittivity_that_each_adds": null, "other_optical_frequencies_cm-1": [-137, -85, 32, 55, 67, 80, 99, 106, 107, 122, 123, 124, 163, 183, 197, 252, 276, 287, 346, 379, 631, 739, 754, 756], "highest_polar_longitudinal_frequency_cm-1": 806}, "ground_state": {"method": "r²SCAN+U", "program": "dft", "energy_above_hull_meV_per_atom": 0, "magnetic_order": "antiferromagnetic", "kind_of_order_is_decided_in_this_method": false}, "notes_on_the_results": {"notes": ["Perturbation theory here doesn't take r²SCAN+U with spin, so the crystal was relaxed again in PBEsol+U, with a U of 2.4 eV on V. These results are for that crystal, and the structure that is given is the one from which it began. The new cell is 3.0% smaller, and its gap on the k-mesh is 0.99 eV.", "The static permittivity is too unsure to count as a result. A vibration at Γ is imaginary, at 137i cm⁻¹, so in PBEsol+U the crystal would distort, unless zero-point motion or heat holds it. The ions' response holds only at a minimum. Moving the atoms along the vibration at 137i cm⁻¹ would lower the space group to I422. From the electrons and the real vibrations alone, the static permittivity would be 31.5 in the plane of a and b and 11.5 along c, with a mean of 24.8.", "The lowest optical vibration's kinetic energy is 100% O, and the highest one's 100% O.", "By site, the lowest vibration's kinetic energy is 70% O2 and 30% O1.", "With so narrow a gap the electronic permittivity can be far off.", "The structure's symmetry forbids piezoelectricity.", "The remaining notes are on the crystal's structure and ground state.", "The magnetic order is undecided, since the lowest states are too close to rank with confidence.", "The gap depends on the order: in r²SCAN+U and on the same k-points, another state, with a net moment of 1.0 μB per formula unit, has a gap that is 0.17 eV narrower."]}, "run_times": {"this_property": ["PBEsol+U single point, 5 runs (18 atoms, spin-polarised): from 11 s (16 k-points, light settings) to 81 s (128 k-points) on 4 vCPUs, summing to 2.4 min.", "PBEsol+U search for the lowest filling of the orbitals, 2 runs (18 atoms, 2×2×2 k-mesh, spin-polarised, light settings): 7 to 31 s each on 4 vCPUs (Intel Xeon).", "PBEsol+U relaxation (18 atoms, 75 k-points, spin-polarised, 7 steps): 98 s on 16 vCPUs (Intel Xeon).", "PBEsol+U single point with band energies, 2 runs (18 atoms, 128 k-points, spin-polarised): 16 s (bands at 19 k-points) and 44 s (bands at 62 k-points) on 16 vCPUs (AMD EPYC).", "PBEsol+U DFPT Γ-point phonons, permittivity and Born charges with their ground state (18 atoms, 75 k-points, 144-point k-mesh for the field's response in a reduced basis, spin-polarised): 9.7 min on 16 vCPUs (AMD EPYC).", "Together these used 3.5 vCPU-hours."]}}